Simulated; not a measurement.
{"series": "Sn on Al in AlP", "what_changes": "the dopant's concentration, and with it the shape of its ordered array", "about": "These values are gathered from the members' own records, and the series may have further members that aren't given here. A pair of members is compared in the methods that have both. The methods disagree on it if two put it in opposite orders, each by more than any stated margin, and it's otherwise too close to tell if one is within that margin. Signs are counted likewise. A percentage is null where the mean size is within the margin. Agreement between methods doesn't show that they're right.", "quantities": [{"quantity": "free electrons for each dopant, with holes negative", "methods_and_checks": ["Plane-wave PAW calculations in VASP 6.6.1 (our patched build) of ordered supercells with the undoped lattice, on r²SCAN's structures (with rVV10 in a layered host), with no spin–orbit coupling. Our own script unfolds their bands onto the host's."], "members": [{"member": "1.56% of the Al sites (3.8×10²⁰ cm⁻³)", "HSE06": 1.0, "r²SCAN": 1.0, "TASK": 1.0, "LAK": 1.0}, {"member": "3.12% of the Al sites (7.6×10²⁰ cm⁻³)", "HSE06": 1.0, "r²SCAN": 1.0, "TASK": 1.0, "LAK": 1.0}, {"member": "6.25% of the Al sites (1.5×10²¹ cm⁻³)", "note": "In HSE06, r²SCAN, TASK and LAK its effect on the Fermi level is uncertain. In TASK it mixes so much with the band that its mass is rough.", "HSE06": 1.0, "r²SCAN": 1.0, "TASK": 1.0, "LAK": 1.0}], "agreement": {"margin": 0.15, "all methods": {"on_each_member's_sign": {"agree": 3, "disagree": 0}, "on_each_pair's_order": {"agree": 0, "disagree": 0, "too_close_to_tell": 3}}, "r²SCAN against HSE06": {"on_each_member's_sign": {"agree": 3, "disagree": 0}, "on_each_pair's_order": {"agree": 0, "disagree": 0, "too_close_to_tell": 3}, "mean_difference": 0.0, "mean_absolute_difference_as_percent_of_the_mean_size": 0.0, "mean_absolute_difference_in_changes_between_members_as_percent_of_their_mean_size": null}, "TASK against HSE06": {"on_each_member's_sign": {"agree": 3, "disagree": 0}, "on_each_pair's_order": {"agree": 0, "disagree": 0, "too_close_to_tell": 3}, "mean_difference": 0.0, "mean_absolute_difference_as_percent_of_the_mean_size": 0.0, "mean_absolute_difference_in_changes_between_members_as_percent_of_their_mean_size": null}, "LAK against HSE06": {"on_each_member's_sign": {"agree": 3, "disagree": 0}, "on_each_pair's_order": {"agree": 0, "disagree": 0, "too_close_to_tell": 3}, "mean_difference": 0.0, "mean_absolute_difference_as_percent_of_the_mean_size": 0.0, "mean_absolute_difference_in_changes_between_members_as_percent_of_their_mean_size": null}}}, {"quantity": "the change in the gap between the host's band edges, at the undoped lattice, in eV", "methods_and_checks": ["Plane-wave PAW calculations in VASP 6.6.1 (our patched build) of ordered supercells with the undoped lattice, on r²SCAN's structures (with rVV10 in a layered host), with no spin–orbit coupling. Our own script unfolds their bands onto the host's. None of these functionals has the carriers' dynamical screening, which narrows a real doped crystal's gap, and only the hybrid has part of their exchange. The gap's narrowing by carriers missed our check: for Si in β-Ga₂O₃ and Zn in GaAs, HSE06 gave only about 12% of that inferred from measurements, and the meta-GGAs about 5%. For 11 isovalent dopants in tetrahedral hosts and In₂O₃, HSE06's change of gap, with the lattice free, always had the measured sign, and a median error of 0.02 eV, or 18% (15 to 34% in the meta-GGAs). It missed our check on the differences between one host's dopants. The array's shape matters. For 147 dopants in two shapes of cell, scaled to one concentration, r²SCAN's change of gap differed by a median of 0.012 eV (28% of it), and for one in ten by over 0.04 eV, or more than its own size. The edges are the host's own, at Γ and at X, and each is the mean of any states that the dopant splits, at one k-point of the cell. Its own states, a split-off one or another valley may lie further into the gap."], "members": [{"member": "1.56% of the Al sites (3.8×10²⁰ cm⁻³)", "HSE06": -0.032, "r²SCAN": -0.015, "TASK": -0.03, "LAK": -0.015}, {"member": "3.12% of the Al sites (7.6×10²⁰ cm⁻³)", "HSE06": -0.038, "r²SCAN": -0.017, "TASK": -0.045, "LAK": -0.017}, {"member": "6.25% of the Al sites (1.5×10²¹ cm⁻³)", "note": "In HSE06, r²SCAN, TASK and LAK its effect on the Fermi level is uncertain. In TASK it mixes so much with the band that its mass is rough.", "HSE06": -0.07, "r²SCAN": -0.023, "TASK": -0.072, "LAK": -0.027}], "agreement": {"margin": 0.01, "all methods": {"on_each_member's_sign": {"agree": 3, "disagree": 0}, "on_each_pair's_order": {"agree": 0, "disagree": 0, "too_close_to_tell": 3}}, "r²SCAN against HSE06": {"on_each_member's_sign": {"agree": 3, "disagree": 0}, "on_each_pair's_order": {"agree": 0, "disagree": 0, "too_close_to_tell": 3}, "mean_difference": 0.0283, "mean_absolute_difference_as_percent_of_the_mean_size": 60.7, "mean_absolute_difference_in_changes_between_members_as_percent_of_their_mean_size": 78.9}, "TASK against HSE06": {"on_each_member's_sign": {"agree": 3, "disagree": 0}, "on_each_pair's_order": {"agree": 2, "disagree": 0, "too_close_to_tell": 1}, "mean_difference": -0.00233, "mean_absolute_difference_as_percent_of_the_mean_size": 7.9, "mean_absolute_difference_in_changes_between_members_as_percent_of_their_mean_size": 23.7}, "LAK against HSE06": {"on_each_member's_sign": {"agree": 3, "disagree": 0}, "on_each_pair's_order": {"agree": 1, "disagree": 0, "too_close_to_tell": 2}, "mean_difference": 0.027, "mean_absolute_difference_as_percent_of_the_mean_size": 57.9, "mean_absolute_difference_in_changes_between_members_as_percent_of_their_mean_size": 68.4}}}, {"quantity": "the change in the gap once the lattice is free, in eV", "methods_and_checks": ["Plane-wave PAW calculations in VASP 6.6.1 (our patched build) of ordered supercells with the undoped lattice, on r²SCAN's structures (with rVV10 in a layered host), with no spin–orbit coupling. Our own script unfolds their bands onto the host's. None of these functionals has the carriers' dynamical screening, which narrows a real doped crystal's gap, and only the hybrid has part of their exchange. The gap's narrowing by carriers missed our check: for Si in β-Ga₂O₃ and Zn in GaAs, HSE06 gave only about 12% of that inferred from measurements, and the meta-GGAs about 5%. For 11 isovalent dopants in tetrahedral hosts and In₂O₃, HSE06's change of gap, with the lattice free, always had the measured sign, and a median error of 0.02 eV, or 18% (15 to 34% in the meta-GGAs). It missed our check on the differences between one host's dopants. The array's shape matters. For 147 dopants in two shapes of cell, scaled to one concentration, r²SCAN's change of gap differed by a median of 0.012 eV (28% of it), and for one in ten by over 0.04 eV, or more than its own size. The edges are the host's own, at Γ and at X, and each is the mean of any states that the dopant splits, at one k-point of the cell. Its own states, a split-off one or another valley may lie further into the gap. To that is added the undoped host's change of gap, in r²SCAN, under the strain that would free the doped cell."], "members": [{"member": "1.56% of the Al sites (3.8×10²⁰ cm⁻³)", "HSE06": -0.028, "r²SCAN": -0.011, "TASK": -0.027, "LAK": -0.011}, {"member": "3.12% of the Al sites (7.6×10²⁰ cm⁻³)", "HSE06": -0.03, "r²SCAN": -0.009, "TASK": -0.037, "LAK": -0.009}, {"member": "6.25% of the Al sites (1.5×10²¹ cm⁻³)", "note": "In HSE06, r²SCAN, TASK and LAK its effect on the Fermi level is uncertain. In TASK it mixes so much with the band that its mass is rough.", "HSE06": -0.051, "r²SCAN": -0.005, "TASK": -0.053, "LAK": -0.008}], "agreement": {"margin": 0.01, "all methods": {"on_each_member's_sign": {"agree": 1, "disagree": 0, "too_close_to_tell": 2}, "on_each_pair's_order": {"agree": 0, "disagree": 0, "too_close_to_tell": 3}}, "r²SCAN against HSE06": {"on_each_member's_sign": {"agree": 1, "disagree": 0, "too_close_to_tell": 2}, "on_each_pair's_order": {"agree": 0, "disagree": 0, "too_close_to_tell": 3}, "mean_difference": 0.028, "mean_absolute_difference_as_percent_of_the_mean_size": 77.1, "mean_absolute_difference_in_changes_between_members_as_percent_of_their_mean_size": 126.1}, "TASK against HSE06": {"on_each_member's_sign": {"agree": 3, "disagree": 0}, "on_each_pair's_order": {"agree": 2, "disagree": 0, "too_close_to_tell": 1}, "mean_difference": -0.00267, "mean_absolute_difference_as_percent_of_the_mean_size": 9.2, "mean_absolute_difference_in_changes_between_members_as_percent_of_their_mean_size": 34.8}, "LAK against HSE06": {"on_each_member's_sign": {"agree": 1, "disagree": 0, "too_close_to_tell": 2}, "on_each_pair's_order": {"agree": 0, "disagree": 0, "too_close_to_tell": 3}, "mean_difference": 0.027, "mean_absolute_difference_as_percent_of_the_mean_size": 74.3, "mean_absolute_difference_in_changes_between_members_as_percent_of_their_mean_size": 113.0}}}, {"quantity": "the Fermi level's depth into the conduction band, in eV", "methods_and_checks": ["Plane-wave PAW calculations in VASP 6.6.1 (our patched build) of ordered supercells with the undoped lattice, on r²SCAN's structures (with rVV10 in a layered host), with no spin–orbit coupling. Our own script unfolds their bands onto the host's. The rise of the absorption edge, or of the Fermi level over the valence edge, missed our check: for 10 donors in oxides and GaN, HSE06's was always above the measured one, by a median of 0.24 eV, or 82%, and the meta-GGAs' by 0.23 to 0.29 eV. It had the right order in 39 of the 41 pairs of one lab's samples that differ by over 0.05 eV. Between two shapes of cell, for 120 donors and acceptors in r²SCAN, the dopant's effect on the Fermi level differed by a median of 0.006 eV (2% of its depth), and for one in ten by over 0.04 eV (9%). Its effect on the mass differed by under 4% of the mass for nine in ten."], "members": [{"member": "1.56% of the Al sites (3.8×10²⁰ cm⁻³)", "HSE06": 0.237, "r²SCAN": 0.225, "TASK": 0.23, "LAK": 0.202}, {"member": "3.12% of the Al sites (7.6×10²⁰ cm⁻³)", "HSE06": 0.354, "r²SCAN": 0.335, "TASK": 0.341, "LAK": 0.302}, {"member": "6.25% of the Al sites (1.5×10²¹ cm⁻³)", "note": "In HSE06, r²SCAN, TASK and LAK its effect on the Fermi level is uncertain. In TASK it mixes so much with the band that its mass is rough.", "HSE06": 0.496, "r²SCAN": 0.461, "TASK": 0.45, "LAK": 0.41}], "agreement": {"margin": 0.03, "all methods": {"on_each_member's_sign": {"agree": 3, "disagree": 0}, "on_each_pair's_order": {"agree": 3, "disagree": 0}}, "r²SCAN against HSE06": {"on_each_member's_sign": {"agree": 3, "disagree": 0}, "on_each_pair's_order": {"agree": 3, "disagree": 0}, "mean_difference": -0.022, "mean_absolute_difference_as_percent_of_the_mean_size": 6.1, "mean_absolute_difference_in_changes_between_members_as_percent_of_their_mean_size": 8.9}, "TASK against HSE06": {"on_each_member's_sign": {"agree": 3, "disagree": 0}, "on_each_pair's_order": {"agree": 3, "disagree": 0}, "mean_difference": -0.022, "mean_absolute_difference_as_percent_of_the_mean_size": 6.1, "mean_absolute_difference_in_changes_between_members_as_percent_of_their_mean_size": 15.1}, "LAK against HSE06": {"on_each_member's_sign": {"agree": 3, "disagree": 0}, "on_each_pair's_order": {"agree": 3, "disagree": 0}, "mean_difference": -0.0577, "mean_absolute_difference_as_percent_of_the_mean_size": 15.9, "mean_absolute_difference_in_changes_between_members_as_percent_of_their_mean_size": 19.7}}}, {"quantity": "the electrons' optical mass, in free electron masses", "methods_and_checks": ["Plane-wave PAW calculations in VASP 6.6.1 (our patched build) of ordered supercells with the undoped lattice, on r²SCAN's structures (with rVV10 in a layered host), with no spin–orbit coupling. Our own script unfolds their bands onto the host's. The masses missed our check against measured plasma energies: for 10 pairs of host and dopant, HSE06's median error was 32%, and the meta-GGAs' 19 to 34%. In HSE06, Mo in In₂O₃ got no mass, and counts as a miss. P in Ge was within 1%, Sn in In₂O₃ about 10% too light, C in GaAs 45% too heavy, and Nb in SrTiO₃ 65% too light. Two labs' masses for Al in ZnO themselves differ by a factor of 1.8. Between two shapes of cell, for 120 donors and acceptors in r²SCAN, the dopant's effect on the Fermi level differed by a median of 0.006 eV (2% of its depth), and for one in ten by over 0.04 eV (9%). Its effect on the mass differed by under 4% of the mass for nine in ten."], "members": [{"member": "1.56% of the Al sites (3.8×10²⁰ cm⁻³)", "HSE06": 0.375, "r²SCAN": 0.394, "TASK": 0.396, "LAK": 0.432}, {"member": "3.12% of the Al sites (7.6×10²⁰ cm⁻³)", "HSE06": 0.413, "r²SCAN": 0.438, "TASK": 0.458, "LAK": 0.478}, {"member": "6.25% of the Al sites (1.5×10²¹ cm⁻³)", "note": "In HSE06, r²SCAN, TASK and LAK its effect on the Fermi level is uncertain. In TASK it mixes so much with the band that its mass is rough.", "HSE06": 0.459, "r²SCAN": 0.494, "TASK": 0.533, "LAK": 0.535}], "agreement": {"margin": 0.04, "all methods": {"on_each_member's_sign": {"agree": 3, "disagree": 0}, "on_each_pair's_order": {"agree": 2, "disagree": 0, "too_close_to_tell": 1}}, "r²SCAN against HSE06": {"on_each_member's_sign": {"agree": 3, "disagree": 0}, "on_each_pair's_order": {"agree": 2, "disagree": 0, "too_close_to_tell": 1}, "mean_difference": 0.0263, "mean_absolute_difference_as_percent_of_the_mean_size": 6.3, "mean_absolute_difference_in_changes_between_members_as_percent_of_their_mean_size": 19.0}, "TASK against HSE06": {"on_each_member's_sign": {"agree": 3, "disagree": 0}, "on_each_pair's_order": {"agree": 2, "disagree": 0, "too_close_to_tell": 1}, "mean_difference": 0.0467, "mean_absolute_difference_as_percent_of_the_mean_size": 11.2, "mean_absolute_difference_in_changes_between_members_as_percent_of_their_mean_size": 63.1}, "LAK against HSE06": {"on_each_member's_sign": {"agree": 3, "disagree": 0}, "on_each_pair's_order": {"agree": 2, "disagree": 0, "too_close_to_tell": 1}, "mean_difference": 0.066, "mean_absolute_difference_as_percent_of_the_mean_size": 15.9, "mean_absolute_difference_in_changes_between_members_as_percent_of_their_mean_size": 22.6}}}, {"quantity": "the electrons' optical mass over that of the undoped host's rigid bands with as many, less one, in %", "methods_and_checks": ["Plane-wave PAW calculations in VASP 6.6.1 (our patched build) of ordered supercells with the undoped lattice, on r²SCAN's structures (with rVV10 in a layered host), with no spin–orbit coupling. Our own script unfolds their bands onto the host's. Between two shapes of cell, for 120 donors and acceptors in r²SCAN, the dopant's effect on the Fermi level differed by a median of 0.006 eV (2% of its depth), and for one in ten by over 0.04 eV (9%). Its effect on the mass differed by under 4% of the mass for nine in ten."], "members": [{"member": "1.56% of the Al sites (3.8×10²⁰ cm⁻³)", "HSE06": 1.0, "r²SCAN": 2.0, "TASK": 6.0, "LAK": 4.0}, {"member": "3.12% of the Al sites (7.6×10²⁰ cm⁻³)", "HSE06": 2.0, "r²SCAN": 4.0, "TASK": 14.0, "LAK": 7.0}, {"member": "6.25% of the Al sites (1.5×10²¹ cm⁻³)", "note": "In HSE06, r²SCAN, TASK and LAK its effect on the Fermi level is uncertain. In TASK it mixes so much with the band that its mass is rough.", "HSE06": 4.0, "r²SCAN": 8.0, "TASK": 22.0, "LAK": 11.0}], "agreement": {"margin": 8.0, "all methods": {"on_each_member's_sign": {"agree": 0, "disagree": 0, "too_close_to_tell": 3}, "on_each_pair's_order": {"agree": 0, "disagree": 0, "too_close_to_tell": 3}}, "r²SCAN against HSE06": {"on_each_member's_sign": {"agree": 0, "disagree": 0, "too_close_to_tell": 3}, "on_each_pair's_order": {"agree": 0, "disagree": 0, "too_close_to_tell": 3}, "mean_difference": 2.33, "mean_absolute_difference_as_percent_of_the_mean_size": null, "mean_absolute_difference_in_changes_between_members_as_percent_of_their_mean_size": null}, "TASK against HSE06": {"on_each_member's_sign": {"agree": 0, "disagree": 0, "too_close_to_tell": 3}, "on_each_pair's_order": {"agree": 0, "disagree": 0, "too_close_to_tell": 3}, "mean_difference": 11.7, "mean_absolute_difference_as_percent_of_the_mean_size": null, "mean_absolute_difference_in_changes_between_members_as_percent_of_their_mean_size": null}, "LAK against HSE06": {"on_each_member's_sign": {"agree": 0, "disagree": 0, "too_close_to_tell": 3}, "on_each_pair's_order": {"agree": 0, "disagree": 0, "too_close_to_tell": 3}, "mean_difference": 5.0, "mean_absolute_difference_as_percent_of_the_mean_size": null, "mean_absolute_difference_in_changes_between_members_as_percent_of_their_mean_size": null}}}, {"quantity": "the lattice's mean linear strain over the dopants' density, in Å³", "methods_and_checks": ["r²SCAN in VASP 6.6.1 (our patched build): the stress of an ordered supercell, relaxed at the undoped lattice, over the host's stiffness. Against measured lattices, for 17 dopants in Si, Ge, diamond, GaAs, GaSb and two oxides, the median error in the strain over the dopants' density was 0.25 Å³, or 9%, with every sign right, which passed our check. In those oxides, Nb's in SrTiO₃ was 1% too large, and Sn's in In₂O₃ 37% too small. It has no layered host."], "members": [{"member": "1.56% of the Al sites (3.8×10²⁰ cm⁻³)", "r²SCAN": 1.94}, {"member": "3.12% of the Al sites (7.6×10²⁰ cm⁻³)", "r²SCAN": 2.07}, {"member": "6.25% of the Al sites (1.5×10²¹ cm⁻³)", "note": "In HSE06, r²SCAN, TASK and LAK its effect on the Fermi level is uncertain. In TASK it mixes so much with the band that its mass is rough.", "r²SCAN": 2.31}]}]}